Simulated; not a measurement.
{"formula": "Bi25GaO39", "space_group": "P1", "property": "point defect", "of": {"defect": "Bi vacancy", "site": ["Bi", "1a", 0.2458, 0.0747, 0.5759]}, "method": {"name": "r²SCAN supercell at one k-point, searched from several starting structures in PBEsol, corrected for its size, and set against HSE06's band edges", "program": "VASP 6.6.1, with our DFT code for the band edges and the permittivity, and pydefect 0.10.1 for the correction"}, "notes": ["Charges from +3 to −3 were calculated, in a supercell of 130 atoms whose images lie 10.2 Å apart. There, at one mean-value k-point, away from Γ, VASP relaxed 51 defect structures with PBEsol, and then, with r²SCAN, the best at each charge that the defect held. A relaxation stops, often at its first step in the second functional, once it is predicted to gain under 4 meV more in the first or 8 meV in the second, and that gain is counted. One that runs out of steps may have up to 50 meV left. The size correction (after Kumagai and Oba) uses a static permittivity of 38 to 48 by axis. Of three sites it is on the one that is lowest at a charge of −3, by 1.06 and 1.11 eV in PBEsol. Its other charges were started only there, and on another site its levels may differ. Of the 25 sites that Bi has, only three were calculated.", "But for a few atoms, the crystal's cell is nearly 2 copies of a smaller one. The smaller cell's bands and phonon branches are folded into this one's zone, so a gap may be direct, or a state or mode lie at Γ, only by that folding.", "The remaining notes are on the crystal's structure and ground state.", "With spin–orbit coupling a gap in r²SCAN is usually too narrow, so it needn't be nearer the real one than the gap without."], "caution": "Some of these results are doubtful; see the notes after them.", "structure": {"cell": {"a": 8.879, "b": 8.917, "c": 14.404, "alpha": 90.49, "beta": 90.35, "gamma": 109.78}, "sites": [["Bi", "1a", 0, 0, 0], ["Bi", "1a", -0.0093, 0.3274, 0.5182], ["Bi", "1a", 0.0312, 0.6745, 0.6737], ["Bi", "1a", 0.094, 0.6238, 0.9245], ["Bi", "1a", 0.1637, 0.8296, 0.1884], ["Bi", "1a", 0.2048, 0.1954, 0.3286], ["Bi", "1a", 0.2458, 0.0747, 0.5759], ["Bi", "1a", 0.2575, 0.734, 0.435], ["Bi", "1a", 0.2844, 0.4213, 0.7579], ["Bi", "1a", 0.3459, 0.0473, 0.8391], ["Bi", "1a", 0.3502, 0.3806, 0.0089], ["Bi", "1a", 0.4443, 0.594, 0.237], ["Bi", "1a", 0.4908, 0.8289, 0.6709], ["Bi", "1a", 0.4948, 0.4823, 0.5016], ["Bi", "1a", 0.5032, 0.8379, 0.0175], ["Bi", "1a", 0.5411, 0.1866, 0.167], ["Bi", "1a", 0.593, 0.1214, 0.4161], ["Bi", "1a", 0.6543, 0.3284, 0.6891], ["Bi", "1a", 0.7102, 0.6765, 0.8521], ["Bi", "1a", 0.7547, 0.257, 0.9379], ["Bi", "1a", 0.7982, 0.9295, 0.247], ["Bi", "1a", 0.8206, 0.867, 0.5095], ["Bi", "1a", 0.8438, 0.5477, 0.3373], ["Bi", "1a", 0.9154, 0.0828, 0.7451], ["Bi", "1a", 0.9961, 0.3606, 0.1574], ["Ga", "1a", 0.7668, 0.6047, 0.0902], ["O", "1a", 0.0086, 0.1058, 0.2107], ["O", "1a", 0.0166, 0.6088, 0.4567], ["O", "1a", 0.09, 0.3192, 0.0326], ["O", "1a", 0.1558, 1.0021, 0.7067], ["O", "1a", 0.1846, 0.6669, 0.7815], ["O", "1a", 0.1971, 0.1494, 0.9042], ["O", "1a", 0.211, 0.6635, 0.2725], ["O", "1a", 0.2583, 0.7239, 0.5929], ["O", "1a", 0.2652, 0.8326, 0.9738], ["O", "1a", 0.274, 0.3154, 0.5927], ["O", "1a", 0.2945, 0.357, 0.2209], ["O", "1a", 0.3094, 0.035, 0.2794], ["O", "1a", 0.3195, 0.5284, 0.4202], ["O", "1a", 0.3334, 0.5278, 0.9015], ["O", "1a", 0.3853, 0.6059, 0.0924], ["O", "1a", 0.4484, 0.2858, 0.4044], ["O", "1a", 0.4572, 0.2952, 0.7886], ["O", "1a", 0.4773, 0.9274, 0.148], ["O", "1a", 0.4813, 0.0995, 0.604], ["O", "1a", 0.4893, 0.5909, 0.7082], ["O", "1a", 0.52, 0.1123, 0.9623], ["O", "1a", 0.5749, 0.8025, 0.537], ["O", "1a", 0.652, 0.5077, 0.1947], ["O", "1a", 0.6656, 0.5053, 0.9823], ["O", "1a", 0.6897, 0.6434, 0.404], ["O", "1a", 0.688, 0.1842, 0.2799], ["O", "1a", 0.7022, 0.1613, 0.7723], ["O", "1a", 0.7578, 0.3299, 0.4711], ["O", "1a", 0.7689, 0.2241, 0.0926], ["O", "1a", 0.7829, 0.819, 0.0941], ["O", "1a", 0.7695, 0.8501, 0.7222], ["O", "1a", 0.8127, 0.5292, 0.7844], ["O", "1a", 0.8247, 0.0418, 0.919], ["O", "1a", 0.8202, 0.0214, 0.4028], ["O", "1a", 0.8837, 0.0989, 0.5922], ["O", "1a", 0.9582, 0.7959, 0.2854], ["O", "1a", 0.9575, 0.7942, 0.9038], ["O", "1a", 0.9662, 0.4203, 0.6475], ["O", "1a", 0.972, 0.5912, 0.0987]], "relaxed_in": "r²SCAN", "starting_structure": "a calculated one from the Materials Project"}, "values": {"host_band_gap_eV": 3.42, "stable_charges": [3, 2, -3], "further_charges_may_be_stable": true, "transition_levels": [{"charges": "+3/+2", "above_valence_band_eV": 0.17, "below_conduction_band_eV": 3.26}, {"charges": "+2/-3", "above_valence_band_eV": 1.26, "below_conduction_band_eV": 2.17}], "formation_energy_with_fermi_level_at_valence_band_top_eV": {"+3": -0.12, "+2": 0.05, "+1": 1.44, "0": 2.58, "-1": 4.32, "-2": 5.51, "-3": 6.35}, "formation_energy_with_fermi_level_in_mid_gap_eV": 1.21, "growth_for_these_energies": {"favours_the_defect": "most", "chemical_potentials_from_elements_at_0_K_eV": {"Bi": -1.56}, "in_equilibrium_with": ["O₂ gas at 1000 K and 1 bar", "solid Bi₂O₃ from the Materials Project"]}, "opposite_growth": {"chemical_potentials_from_elements_at_0_K_eV": {"Bi": 0.0}, "in_equilibrium_with": ["elemental Bi"], "adds_to_formation_energy_eV": 1.56}, "unpaired_electrons": {"+3": 2, "+2": 1, "-3": 0}}, "ground_state": {"method": "r²SCAN", "program": "our DFT code", "energy_above_hull_meV_per_atom": 3, "magnetic_order": "none"}, "notes_on_the_results": {"notes": ["Aligned by the mean electrostatic potential, HSE06's valence-band top lies 0.49 eV below r²SCAN's, and its conduction-band bottom 0.19 eV above r²SCAN's, whose gap is 2.74 eV with the supercell's settings. These values leave out spin–orbit coupling, which narrows the ground state's gap by 0.26 eV. Unless it is said below, a deep level stays put while those edges move, so its depth changes by that edge's shift.", "The level (+2/−3) takes more than one electron at once (negative U), and there the charge +1 lies 0.13 eV higher, 0 lies 0.01 eV higher, −1 lies 0.49 eV higher and −2 lies 0.42 eV higher.", "At a charge of −3, its 3 nearest O (at first 2.07 Å away) move about 0.5 Å outwards. At a charge of +2, with one unpaired electron and 94% of the atoms' spin on three O, one O atom nearby moves 2.0 Å, into the empty site, and then has 2 O at 1.35 to 1.38 Å. At a charge of +3, with two unpaired electrons and 92% of the atoms' spin on two O, one O atom nearby moves 1.5 Å towards the site, and then has 1 O at 1.23 Å, while 2 other O atoms move 1.1 Å.", "At a charge of −1 it or the atoms near it can rearrange, but the best such structure that was found misses being stable by 0.49 eV where it comes nearest: one O atom nearby moves 1.1 Å, and then has 1 O at 1.46 Å, while one other O atom moves 0.8 Å.", "These energies put the crystal 3 meV per atom above its competing phases of other formulas, which is within the functional's error, so it is taken as level with them, which narrows the chemical potentials' range or fixes them.", "At a charge of +2 the defect can capture an electron from the conduction-band bottom, which frees 2.04 eV. Its luminescence isn't settled, since with the atoms held the charge of +1 didn't stay on the defect, so these numbers are only for information. The atoms then rearrange, by 15.8 amu^½ Å in mass-weighted distance, and give 2.01 eV to phonons, so the emission peaks at 0.03 eV. Of that relaxation, 0.14 eV is the correction for the cell's size, mostly for the ions' polarisation beyond it. The motion and its forces are only those within the cell. An atom moves by 1.5 Å or more, so that distance is too long if a like site lies nearer. By the forces that set off that motion, the phonons' mean energy is 7 meV, and so the Huang–Rhys factor is 270. That makes the band 0.29 eV wide at half its height in the cold, and 0.76 eV at 300 K. The two states' parabolas cross 0.00 eV up, which is the classical barrier to capture without light. Any error in HSE06's gap passes into these energies. This capture is at the level (+2/+1), 1.39 eV above the valence-band top and 2.04 eV below the conduction-band bottom. That isn't among the levels above, since the state at a charge of +1 misses being stable by 0.13 eV where it comes nearest. In that state, with two unpaired electrons and 92% of the atoms' spin on two O, one O atom nearby moves 1.4 Å towards the site, and then has 1 O at 1.23 Å, while one other O atom moves 1.0 Å towards the site.", "At a charge of −1 or above, the vacancy's holes can bond the anions around it in many ways. So further starting structures brought those anions together, or moved one towards the empty site. The most promising new structures, if any, were also relaxed in r²SCAN, and count where it finds them clearly lower. A still lower one isn't ruled out. That near the valence-band top, and at so high a charge, (+3/+2) may not lie in the gap at all, given the error of the correction for the cell's size.", "O₂ is taken as no richer than at 1000 K and 1 bar, and all else is at 0 K. With the Fermi level less than 0.04 eV above the valence-band top, or less than 1.31 eV below the conduction-band bottom, its energy is below zero, so it would form until it had pushed the Fermi level back.", "The level (+3/+2) lies inside r²SCAN's own valence band, and would leave the gap if it moved with that edge to HSE06's. By this method, the last hole at a charge of +3 is bound hardly more deeply, if at all, than one that traps itself in the perfect crystal, which gains 0.43 eV with its self-interaction avoided. So it may belong or pass to the host, and that charge may not be stable. Each charge's spin was chosen at a k-point that splits degenerate levels, and in PBEsol unless another came close there, so a higher one may be the true one. Only the nearest neighbours are listed, so longer bonds may be left out. In such a compound of Bi, HSE06's gap may be too wide as well as too narrow, and the levels' depths err with it. The edges' error also passes into the formation energies of charged states, and of those with a shallow or localised carrier.", "The remaining notes are on the crystal's structure and ground state.", "The ground state's band edges weren't searched for again with spin–orbit coupling, so its gap with that may be too wide.", "Without spin–orbit coupling, a wide gap in r²SCAN of an oxide of Bi is typically within about 10% of the measured edge of absorption."], "on_the_method": {"known_error": "This sort of defect wasn't checked systematically, but donors' levels deeper than 0.1 eV were 0.4 eV from measured ones on average, and anion vacancies' 0.6 eV; formation energies were 0.5 eV off for Schottky and Frenkel pairs, nearly all in halides, and a like calculation of neutral oxygen vacancies was 0.8 eV off."}}, "run_times": {"this_property": ["Our DFT code, r²SCAN single point (65 atoms, 12 k-points): 31 s on 16 vCPUs (AMD EPYC).", "Our DFT code, HSE06 single point with band energies (65 atoms, 6 k-points, bands at 1 k-point): 9.2 min on 32 vCPUs (AMD EPYC).", "Our DFT code, r²SCAN single point with band energies (65 atoms, 18 k-points, bands at 4 k-points): 32 s on 16 vCPUs (AMD EPYC).", "Our DFT code, r²SCAN DFPT Γ-point phonons, permittivity and Born charges with their ground state (65 atoms, 18 k-points, further k-points of its own for the field's response): 2.3 h on 16 vCPUs (AMD EPYC).", "pydefect, finite-size charge corrections, 64 runs: 2 to 9 s each on 4 vCPUs, summing to 3.3 min.", "Its runs, timed or not, include those on the perfect crystal, and any on an element, but not those behind its hull of competing phases."]}}